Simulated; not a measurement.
{"formula": "LaPtCu4", "space_group": "F-43m", "property": "plasma frequency and Fermi velocity", "method": {"name": "r²SCAN", "program": "The DFT code and BoltzTraP2 26.3.1", "known_error": "In our tests on 28 metals, its plasma frequencies missed the measured ones by 13% in the median and were mostly too high, most of all in the magnets Fe and FeSn, at 1.7 and 2.6 times the measured."}, "notes": ["BoltzTraP2 interpolated the bands from 511 irreducible k-points. The sums over the Fermi surface are at 300 K, without spin–orbit coupling. The plasma frequency is Drude's, unscreened. All electrons are taken to have one mean free path λ, which isn't calculated. Correlations that make electrons heavier are left out."], "structure": {"cell": {"a": 7.161}, "sites": [["La", "4a", 0, 0, 0], ["Pt", "4c", 0.25, 0.25, 0.25], ["Cu", "16e", 0.6233, 0.6233, 0.6233]], "relaxed_in": "r²SCAN", "starting_structure": "a calculated one from the Alexandria database"}, "values": {"plasma_frequency_eV": 4.17, "rms_fermi_velocity_1e5_m_per_s": 4.11, "resistivity_times_mean_free_path_1e-16_ohm_m2": 12.8}, "ground_state": {"method": "r²SCAN", "program": "dft", "energy_above_hull_meV_per_atom": 112, "magnetic_order": "none"}, "notes_on_the_results": {"notes": ["On their own k-mesh, these sums have 0.60 states per eV and atom at the Fermi level."]}, "run_times": {"this_property": ["r²SCAN single point with band energies, 6 runs (6 atoms, 8×8×8 k-mesh): from 14 s (bands at 35 k-points) to 41 s (bands at 320 k-points) on 4 vCPUs (Intel Xeon), summing to 3.0 min.", "r²SCAN single point with band energies (6 atoms, 8×8×8 k-mesh, bands at 511 k-points): 15 s on 16 vCPUs (Intel Xeon).", "BoltzTraP2, band interpolation and Boltzmann transport, 4 runs (6 atoms, 3 bands): from 5 s (35 irreducible k-points) to 6 s (511 irreducible k-points) on 4 vCPUs (AMD EPYC), summing to 21 s.", "Together these used 17 vCPU-minutes."]}}